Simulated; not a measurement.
{"formula": "RbCaScBr6", "space_group": "P-31c", "property": "band gap", "method": {"name": "HSE06, without phonons or spin–orbit coupling, but for the values that name the coupling", "program": "dft"}, "notes": ["Coordinates of k are in the reciprocal axes of the conventional cell."], "structure": {"cell": {"a": 7.219, "c": 14.288}, "sites": [["Rb", "2b", 0, 0, 0], ["Ca", "2c", "1/3", "2/3", 0.25], ["Sc", "2d", "2/3", "1/3", 0.25], ["Br", "12i", 0.0228, 0.3848, 0.6401]], "relaxed_in": "r²SCAN+rVV10", "starting_structure": "a calculated one from the Alexandria database"}, "values": {"band_gap_eV": 4.92, "gap_type": "direct", "valence_top_at": "M", "conduction_bottom_at": "M", "least_direct_gap_eV": 4.92, "band_gap_with_spin_orbit_eV": 4.84}, "ground_state": {"method": "r²SCAN+rVV10", "program": "dft", "energy_above_hull_meV_per_atom": 23, "band_gap_eV": 3.9, "magnetic_order": "none"}, "notes_on_the_results": {"notes": ["The valence bands are as high at a point near k = (0.39, 0, 0), to within 0.01 eV.", "The gap with spin–orbit coupling is HSE06's, less the 0.08 eV that the coupling takes from the gap in r²SCAN on this structure."], "on_the_method": {"known_error": "In our tests on ten ionic halides to which it gave 4 to 6 eV, HSE06 was 1.1 to 2.6 eV narrower than the measured band gap."}}, "run_times": {"this_property": ["HSE06 single point with band energies (18 atoms, 12 k-points, bands at 3 k-points): 24 s on 16 vCPUs (Intel Xeon).", "r²SCAN single point, 2 runs (18 atoms): 6 s (32 k-points) and 8 s (75 k-points) on 4 vCPUs (AMD EPYC).", "r²SCAN single point with band energies, 2 runs (18 atoms, 32 k-points): 8 s (bands at 29 k-points) and 11 s (bands at 22 k-points) on 16 vCPUs (Intel Xeon).", "r²SCAN+SOC single point with band energies (18 atoms, 32 k-points, with a search for the band edges over many further k-points): 18 s on 16 vCPUs (Intel Xeon).", "Together these used 17 vCPU-minutes.", "Of these, the runs added for a study of the band edges with spin–orbit coupling (methods run: r²SCAN, r²SCAN+SOC) used 11 vCPU-minutes.", "A calculation may also rest on runs that weren't added for it."]}}